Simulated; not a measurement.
{"film": "amorphous In–Sb oxide (In:Sb = 5:1)", "defect": "one added H", "series": "Added H atoms in amorphous In–Sb oxide (In:Sb = 5:1), from site to site", "method": "Plane-wave PAW DFT in our DFT code, at the one k-point (¼, ¼, ¼) and at the film's own fixed lattice. r²SCAN found the structures, with the middle of a smooth cutoff at 330 eV in the searches and then at 540 eV. HSE06, DD-PBE0 and HISS are single points at those structures, at 510 eV. DD-PBE0 has 1/ε∞ = 0.25 of exact exchange, by the film's calculated ε∞, and HISS is a double range-separated hybrid. An even number of electrons was relaxed without spin, and then tested for a lower magnetic state in r²SCAN, but in the hybrids only at saddles with a narrow gap. \"HSE06, relaxed\" is no single point, but has each structure converged again in HSE06. At each charge DFT relaxed starting structures about the site, and for a full shell that stayed there a learned potential proposed more. The lowest form at the site was taken, which needn't be the lowest in the cell. Where hops were searched, it then settled, step by step, into any lower minimum that it reaches with its electrons kept, either over less than 0.2 eV or, if that minimum is no hop away, by a way no higher than its lowest hop. Values are for the settled form unless they say otherwise. H was searched throughout one sphere, of radius 3.5 Å about an O, so its forms lie at different places. At +1 it's a hydroxyl. At −1 it was searched as H⁻ on metal, and separately as a hydroxyl beside two electrons that metals trap within 4.2 Å of the H, and a level takes the lower of those in each method unless it says otherwise. That second search mostly began by drawing two metals together as the O between them made way, or by making room for a lone pair on any Sn, Sb or Ge. It had no learned potential, hops or settling, so how fast its form arises is unknown, and charge 0 wasn't started from it. A formation energy has the Fermi level at the conduction edge, counts O from ½O₂ and H from ½H₂ at rest, and has Kumagai and Oba's correction for a charge's images. A level (q/q′) is the Fermi level at which those charges tie. Levels are counted from the same method's conduction edge in the perfect cell, with its atoms at rest, so a negative one is in the gap and a positive one in the band. That edge is at Γ, from a 2×2×2 mesh. Electrons that spread over more than a quarter of the atoms are the band's, and give no value. Atoms' shares and charges, lengths and harmonic wavenumbers are r²SCAN's. A free energy adds the ideal gas and three modes for each atom that comes or goes, and no other change in the film's vibrations or edges. To see whether the glass itself had relaxed, each full shell's form was undone, with any missing O put back in the best of up to 25 holes. A form one hop away wasn't, and may include such a gain. It's the end of one of the lowest few hops, and others may end lower. A metal counts as bonded to O and to H within 2.65 and 2.45 Å for In and 2.55 and 2.25 Å for Sb. A bond to O is broken or made if it passes that by 0.15 Å on both sides. Coordinates are in Å from the O, the vacant site, the H or the middle of two H.", "film's_making": "The film is modelled by 6 cubic and periodic cells of 160 atoms, with no surface and no hydrogen of their own. They're fully oxidised (In at +3, Sb at +5), so no cation dopes them, and they have no carriers. A learned potential cooled each from a melt, at 30 K/ps from 1,900 to 700 K, at no pressure. Its cations began mixed at random, and cells so small can't show whether they would separate. 4 more of this film's cells were dropped for an O–O bond. r²SCAN relaxed the cells to zero pressure, though a cube keeps a shear stress, mostly of 1 to 2 GPa, and aged them: it put a vacancy (neutral, and +2) or a proton at each O, or a hydride beside each metal atom, relaxed, undid that and relaxed again, and kept forms that were over 0.04 eV lower with no O–O or metal–metal bond. A wider search can still find lower ones. A sputtered or ALD film isn't made so, and its structure may differ.", "known_errors": "A random sample of defects was repeated, across some tens of amorphous oxides of In or Sn with various other cations. At the same structures, 34 r²SCAN levels differed in VASP by 0.03 eV, and 70 formation energies by 0.05 (root mean squares; 2 and 4% of the gap). From each method's conduction edge, 136 levels lay on average 0.53 eV higher in r²SCAN than in the RPA with G₀W₀'s edge, and 0.38 higher in HSE06 (20 and 14% of G₀W₀'s gap). DD-PBE0's and HISS's differed from the RPA's by 2 and 4% of it (root mean squares), though their gaps are 19 and 23% wider. None of those was a one-electron level, or that of a hydroxyl's own search. At 16 sites in ten oxides with other cations than In, Ga and Zn, about 50% more starts were added to r²SCAN's search for a hydroxyl at −1. Fourteen kept their energy within 0.05 eV. One came out 0.09 eV higher, and one 0.74 lower, which lowers its level by about a third of r²SCAN's gap. The following tests are of the same methods in amorphous In–Ga–Zn oxides. At 34 sites r²SCAN's search was repeated with twice the effort and another seed. Of their 60 forms, 49 kept their energy within 0.05 eV. Seven came out lower, by up to 0.4 eV (about 30% of r²SCAN's gap), and four higher, by up to 0.75. Forms in five compositions were relaxed again in cells eight times as large, in r²SCAN at the lower cutoff and with no new search. Some bare vacancies then gave their electrons to the band, and fell by 0.4 to 1.5 eV (30% of r²SCAN's gap or more), so the small cell can hold forms that a film wouldn't. They were all three neutral ones whose filled level lay within 0.3 eV of the conduction edge, three of 13 from there to 0.7, and seven of nine at +1 within 0.6, but none of 13 deeper forms. With electrons kept at the defect, 39 levels moved by 0.05 eV (root mean square; 4% of that gap), and 81 formation energies by 0.06, but 20 others, in which more than five atoms move over 0.5 Å, by 0.18 (15%). Those tests were made before the hydroxyl was searched at −1. With about twice the starts its energy stayed within 0.05 eV at 17 of 24 sites, fell at six, by up to 0.3 eV (about 25% of r²SCAN's gap), and rose at one, by 0.4. A site then also starts from the whole cell's other minima, which lowered about one in eight, by a median of 0.3 eV and up to 1.2. Others may be missed by as much. In cells eight times as large, 20 forms with two electrons trapped beside one H were relaxed again too. Five of the nine whose filled level lay over r²SCAN's conduction edge or within 0.3 eV of it gave them to the band, but none of 11 deeper ones. With their electrons kept, their levels moved by 0.05 eV (root mean square; 3% of r²SCAN's gap). With the hydroxyl, 13 r²SCAN levels differed in VASP by 0.02 eV (2% of the gap), and 11 lay on average 0.57 eV over the RPA's, HSE06's 0.36 over, DD-PBE0's 0.04 under and HISS's 0.06 over (19, 12, 1 and 2% of G₀W₀'s gap). The correction for images puts its whole charge at the H, which by a model of two point charges lowers its level by about 0.02 eV.", "lab_check": "Nothing that this method gives for defects in this film has been checked against measurements. Against six measured amorphous oxides with Sn or Mg, HSE06's gaps were on average 31% too narrow, and HISS's and DD-PBE0's 12 and 15% off (root mean squares). What follows is of the same method in oxides of In, Ga and Zn alone. We found no measured thermodynamic level or formation energy of this defect in an amorphous film, so those and their trends with composition are unchecked. r²SCAN and HSE06 make H a shallow donor in crystalline ZnO, In₂O₃ and β-Ga₂O₃, as H or muonium is observed to be, while DD-PBE0 and HISS put its (+1/−1) level 0.3 eV under β-Ga₂O₃'s conduction edge. In dense amorphous InGaZnO₄ each method makes the lowest H⁺ stabler than the lowest H⁻ up to the conduction edge, in all eight cells, and in HSE06 no neutral atom was stable at any of 58 sites, as measured carriers and muons imply. A hydroxyl beside two trapped electrons, which was searched after that check, is stabler than the cell's lowest H⁺ at the edge in one of them in DD-PBE0 and HISS, and in none in r²SCAN or HSE06. With no bar set, H⁻'s filled level there (at the 50 or so sites where it stood out from the valence band) was on average 27% shallower in HSE06 than a measured state that grows with H but may be OH's, and 3 to 6% deeper in HISS and DD-PBE0. Five of hydrogen's harmonic wavenumbers in crystalline ZnO and In₂O₃ were 5.3% from measured ones in r²SCAN (root mean square, with the stretches' anharmonicity taken out), which just misses our bar of 5%. HSE06's gap of amorphous InGaZnO₄ is 21% under measured ones, and DD-PBE0's and HISS's are 8 to 9% over.", "cell": {"atoms": "In50 Sb10 O100", "side_Å": 12.76, "film's_density_g/cm³": 6.74}, "site": "cell 4, site 136, an O that was chosen at random, apart from its cell's others", "cell's_gap_eV": {"r²SCAN": 1.25, "HSE06": 2.21, "DD-PBE0": 2.9, "HISS": 3.16, "HSE06, relaxed": 2.2}, "calculated_static_permittivity_in_the_correction": 16.4, "charges": [{"charge": "+1", "starting_structures": "55, of which 19 went to another place or bonding", "hydrogen_is": "a hydroxyl", "hydrogen": [{"nearest_O_Å": 1.005, "next_O_Å": 1.62, "between_those_O_Å": 2.62, "nearest_O's_metals": "In at 2.09 Å (5 O), In at 2.24 Å (6 O)", "Bader_charge_e": 0.61}], "from_the_chosen_site_Å": 3.01, "film's_change": {"furthest_move": "In by 0.89 Å", "move_over_0.5_Å": "3 In and 2 O", "bonds_broken": "4 In–O", "bonds_made": "4 In–O"}, "atoms_within_3.5_Å_xyz": "H 0.00 0.00 0.00; O 0.41 0.37 -0.84; O -0.79 -0.52 1.31; In 1.98 1.53 -0.08; In -1.43 1.40 -1.60; O 2.41 -0.14 1.16; In -2.14 -1.83 0.12; In 0.97 -1.52 2.19; O -2.00 -0.59 -1.96; In -0.99 1.15 2.57; O 1.17 -2.72 0.52; In 1.46 -2.26 -1.46; O -0.25 2.86 1.32; O -2.90 1.70 -0.12", "H's_wavenumbers_cm⁻¹": [2916, 1208, 1050], "formation_energy_eV": {"r²SCAN": -1.21, "HSE06": -1.1, "DD-PBE0": -0.79, "HISS": -0.72, "HSE06, relaxed": -1.02}, "of_which_the_images'_correction_in_r²SCAN_eV": 0.06, "a_lower_form_one_hop_away": {"hop": "the proton moves to another O", "barrier_in_r²SCAN_eV": 0.81, "formation_energy_eV": {"r²SCAN": -1.28, "HSE06": -1.18, "DD-PBE0": -0.88, "HISS": -0.81, "HSE06, relaxed": -1.1}}, "to_add_for_a_free_energy_eV": {"for its H, against 0.05 bar of H₂": {"100 °C": 0.44}}}, {"charge": "0", "searched_without": "any start from the hydroxyl beside trapped electrons, which with one electron may be a form too, and the lowest", "starting_structures": "3, of which 1 trapped their charge elsewhere in the film and 2 gave electrons to the conduction band", "no_form": "r²SCAN found none here, and the hybrids weren't tried."}, {"charge": "−1", "searched_as": "H⁻ on metal", "starting_structures": "45, of which 7 went to another place or bonding and 19 gave electrons to the conduction band", "hydrogen_is": "H on metal", "hydrogen": [{"nearest_O_Å": 2.531, "its_metals": "In at 1.90 Å (5 O), In at 1.93 Å (5 O)", "Bader_charge_e": -0.44}], "from_the_chosen_site_Å": 1.78, "film's_change": {"furthest_move": "O by 1.10 Å", "move_over_0.5_Å": "8 O and 3 In", "bonds_broken": "7 In–O", "bonds_made": "9 In–O and 1 Sb–O"}, "atoms_within_3.5_Å_xyz": "H 0.00 0.00 0.00; In -1.04 -0.02 -1.59; In 1.86 0.05 -0.50; O -0.85 -2.01 1.29; O -0.20 2.39 1.05; O 1.12 -1.09 -2.14; O -0.81 2.15 -1.41; In -0.91 -0.39 2.57; O 1.89 1.06 1.80; O -2.83 0.38 -0.44; O 2.37 -1.48 0.91; In -2.23 2.24 0.35; O 2.33 1.98 -1.01; O -1.81 -1.95 -1.97; O -2.49 1.02 2.23", "H's_wavenumbers_cm⁻¹": [1283, 1107, 710], "highest_filled_Kohn–Sham_level_with_over_8%_on_H,_where_near_or_over_the_valence_edge_eV": {"r²SCAN": -1.05, "HSE06": -1.84, "DD-PBE0": -2.53, "HISS": -2.7, "HSE06, relaxed": -1.87}, "formation_energy_eV": {"r²SCAN": 1.56, "HSE06": 1.59, "DD-PBE0": 1.28, "HISS": 1.3, "HSE06, relaxed": 1.61}, "of_which_the_images'_correction_in_r²SCAN_eV": 0.08}, {"charge": "−1", "searched_as": "a hydroxyl beside two trapped electrons", "starting_structures": "113, of which 66 gave electrons to the conduction band, 17 went to another place or bonding and 10 trapped their charge elsewhere in the film", "hydrogen_is": "a hydroxyl", "hydrogen": [{"nearest_O_Å": 0.979, "next_O_Å": 1.85, "between_those_O_Å": 2.77, "nearest_O's_metals": "In at 2.19 Å (6 O), In at 2.21 Å (6 O)", "Bader_charge_e": 0.58}], "trapped_electrons": {"in_a_bond_or_lone_pair_whose_level_is_mixed_with_r²SCAN's_highest_valence_state,_or_lies_under_it": "Sb with 5 O (and gains 0.78 e), Sb with 5 O (and gains 0.50 e)", "closest_of_those_metals": "Sb–Sb at 2.94 Å, against 3.57 in the perfect film"}, "from_the_chosen_site_Å": 3.45, "film's_change": {"furthest_move": "O by 2.36 Å", "move_over_0.5_Å": "8 O and 8 In", "bonds_broken": "7 In–O and 2 Sb–O", "bonds_made": "14 In–O and 1 Sb–O"}, "atoms_within_3.5_Å_xyz": "H 0.00 0.00 0.00; O -0.54 0.31 -0.76; O 1.14 -1.14 0.90; In 1.12 0.10 -2.21; O 2.09 1.24 -0.69; In -1.99 -1.31 -1.00; Sb -0.34 -1.62 2.16; In 0.79 2.67 0.09; O -1.53 2.06 1.09; O -0.95 -2.69 0.38; O 0.91 -1.98 -1.99; In 2.75 0.21 1.17; O 1.43 1.55 2.20; In 1.11 -3.03 -0.24; Sb -2.24 0.63 2.26; O -3.16 -0.50 0.85", "H's_wavenumbers_cm⁻¹": [3448, 1104, 790], "trapped_electrons'_Kohn–Sham_level_eV": {"HSE06": -1.46, "DD-PBE0": -2.13, "HISS": -2.18, "HSE06, relaxed": -1.55}, "formation_energy_eV": {"r²SCAN": 0.78, "HSE06": 0.9, "DD-PBE0": 0.6, "HISS": 0.89, "HSE06, relaxed": 0.85}, "of_which_the_images'_correction_in_r²SCAN_eV": 0.04, "relaxed_at_+1,_in_r²SCAN_at_the_lower_cutoff": {"over_the_form_given_at_+1_eV": 1.55, "film's_furthest_atom_from_its_first_place_Å": 2.67}}], "level_(+1/−1)_from_the_conduction_edge_eV": {"r²SCAN": 0.99, "HSE06": 1.0, "DD-PBE0": 0.7, "HISS": 0.8, "HSE06, relaxed": 0.94}, "that_level_with_each_form_at_−1_eV": {"searched as H⁻ on metal": {"r²SCAN": 1.38, "HSE06": 1.34, "DD-PBE0": 1.04, "HISS": 1.01, "HSE06, relaxed": 1.32}, "searched as a hydroxyl beside two trapped electrons": {"r²SCAN": 0.99, "HSE06": 1.0, "DD-PBE0": 0.7, "HISS": 0.8, "HSE06, relaxed": 0.94}}, "that_level_with_the_lower_forms_one_hop_away_eV": {"r²SCAN": 1.03, "HSE06": 1.04, "DD-PBE0": 0.74, "HISS": 0.85, "HSE06, relaxed": 0.98}, "stable_charge_at_the_conduction_edge,_before_any_hop": {"r²SCAN": "+1", "HSE06": "+1", "DD-PBE0": "+1", "HISS": "+1", "HSE06, relaxed": "+1"}, "those_methods_agree_on_it": true, "notes": ["In the first form at −1, the film doesn't go back once the defect is undone, but in r²SCAN stays 0.25 eV over where it began.", "In the second form at −1, the film doesn't go back once the defect is undone, but in r²SCAN stays 1.11 eV over where it began."], "note_on_the_runs": "A run of rough relaxations has up to four, with the time of all and the steps of the longest.", "run_times": ["rough r²SCAN relaxations of a search, in our DFT code, 64 runs (160 to 161 atoms): 83 to 1,692 s each on 4 vCPUs (AMD EPYC, AMD EPYC 9755, Intel Xeon).", "relaxations with a learned potential, and not DFT, 2 runs (161 atoms): 4 to 12 s each on one shared H100.", "r²SCAN relaxation and single point, in our DFT code, 7 runs (160 to 161 atoms): 151 to 467 s each on 8 vCPUs (AMD EPYC, AMD EPYC 9755, Intel Xeon, Intel Xeon 6975P-C).", "single points in HSE06, DD-PBE0, HISS, with the search for lower states, in our DFT code, 4 runs (160 to 161 atoms): 38 to 54 s each on one H100.", "HSE06 relaxation and single point, in our DFT code, 4 runs (160 to 161 atoms): 23 to 33 s each on one H100.", "r²SCAN force constants by finite differences, in our DFT code, 3 runs (161 atoms): 199 to 537 s each on 8 vCPUs (AMD EPYC 9755, Intel Xeon 6975P-C).", "the molecule H₂ in each method, in our DFT code (2 atoms): 65 s on one H200.", "single points in r²SCAN, HSE06, DD-PBE0, HISS, with the search for lower states, in our DFT code (160 atoms): 118 s on one H100.", "single points in HSE06, with the search for lower states, in our DFT code (160 atoms): 35 s on one H100."]}